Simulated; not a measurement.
{"formula": "Ga2Ge2O7", "space_group": "P2_1/c", "property": "surface energy and band edges", "of": {"face": "(1 0 0)", "termination": "O, with Ga at 0.39 Å beneath it as cut"}, "method": {"name": "r²SCAN on a slab, with HSE06 for the band edges that are marked so", "program": "dft", "known_error": "In our tests on ten faces, ionisation energies were on average 0.4 eV off in HSE06 and 0.8 in r²SCAN, and up to 1.1 and 1.7 too low (MgO), and seven faces' affinities 0.3 and 0.4 eV off on average, and up to 0.9 and 1.2; the surface energy is untested."}, "notes": ["The band edges are the crystal's own, and leave out the face's states in the gap.", "The cut breaks 14.8 Ga–O (1.92 to 2.03 Å) bonds per nm², for the two new faces together.", "The slab is bare and stoichiometric. A learned potential (PET-OMat) chose its cut and starting positions, from which r²SCAN relaxed it, with its middle held. A reconstruction may have been missed.", "The remaining notes are on the crystal's structure and ground state.", "The gap in r²SCAN is typically 20 to 30% too narrow, by our tests."], "caution": "Some of these results are doubtful; see the notes after them.", "structure": {"cell": {"a": 4.984, "b": 9.688, "c": 5.583, "beta": 103.08}, "sites": [["Ga", "4e", 0.3407, 0.1859, 0.6564], ["Ge", "4e", 0.1577, 0.6033, 0.323], ["O", "2a", 0, 0, 0], ["O", "4e", 0.1005, 0.2186, 0.3253], ["O", "4e", 0.3073, 0.5012, 0.1384], ["O", "4e", 0.42, 0.7096, 0.5006]], "relaxed_in": "r²SCAN", "starting_structure": "a calculated one from the Alexandria database", "slab": {"atoms": 110, "thickness_A": 24.3, "surface_cell": {"a": 5.58, "b": 9.69, "gamma": 90.0}}}, "values": {"surface_energy_J_per_m2": 0.59, "ionisation_energy_eV": 8.97, "electron_affinity_eV": 5.61, "ionisation_energy_hse06_eV": 9.87, "electron_affinity_hse06_eV": 5.31, "gap_at_face_eV": 3.07, "filled_surface_states_above_valence_top_eV": 0.29, "tensile_surface_stress_averaged_over_directions_N_per_m": 1.5, "outer_atoms_move_out_from_slab_middle_A": {"O": 0.14}}, "ground_state": {"method": "r²SCAN", "program": "dft", "energy_above_hull_meV_per_atom": 56, "magnetic_order": "none"}, "notes_on_the_results": {"notes": ["Relaxing forms new Ge–O bonds of 1.76 Å.", "It moves Ga atoms by up to 1.5 Å, so the values are of a face that has rearranged, and may no longer end as it was cut.", "The remaining notes are on the crystal's structure and ground state.", "Another structure of this formula, one built by analogy in space group C2/c, lies 20 meV per atom below the crystal."]}, "run_times": {"this_property": ["The learned potential PET-OMat, first guess at the structure, which DFT may not use (22 atoms): 12 s on 4 vCPUs (AMD EPYC).", "The learned potential PET-OMat, screening and relaxations of candidate slabs, 4 runs: from 2.6 min (at most 128 atoms, 1 face) to 12 min (at most 128 atoms, 13 faces) on 16 vCPUs, summing to 23 min.", "r²SCAN relaxation in a fixed cell (66 atoms, 6 k-points, cell with vacuum, 8 steps): 83 s on 4 vCPUs (AMD EPYC).", "r²SCAN single point, 2 runs: 17 s (22 atoms, 60 k-points) and 2.5 min (66 atoms, 12 k-points, cell with vacuum) on 4 vCPUs (Intel Xeon).", "r²SCAN relaxation in a fixed cell, 5 runs (cell with vacuum): from 36 s (88 atoms, 4 k-points, 6 steps) to 1.9 min (132 atoms, 8 k-points, 7 steps) on 16 vCPUs (AMD EPYC), summing to 5.1 min.", "r²SCAN single point, 10 runs: from 6 s (44 atoms, 45 k-points) to 79 s (132 atoms, 9 k-points, cell with vacuum) on 16 vCPUs (AMD EPYC), summing to 5.1 min.", "r²SCAN single point with band energies, 3 runs (cell with vacuum): from 76 s (110 atoms, 12 k-points, bands at 18 k-points) to 3.2 min (132 atoms, 10 k-points, bands at 22 k-points) on 16 vCPUs (AMD EPYC), summing to 6.3 min.", "r²SCAN single point with band energies, 2 runs (22 atoms, bands at 1 k-point): 8 s (24 k-points) and 12 s (32 k-points) on 4 vCPUs (AMD EPYC).", "HSE06 single point with band energies (22 atoms, 24 k-points, bands at 2 k-points): 27 s on 16 vCPUs (AMD EPYC).", "HSE06 single point, 3 runs (cell with vacuum): from 2.0 min (66 atoms, 6 k-points) to 3.1 min (88 atoms, 4 k-points) on 16 vCPUs (AMD EPYC), summing to 8.1 min.", "Together these used 13 vCPU-hours.", "These runs were for 3 cuts of its faces together."]}}